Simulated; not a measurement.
{"what": "The least recoil energy that knocks Cl off a surface, as in sputtering and in the ion step of plasma atomic layer etching", "surface": "α-cristobalite SiO₂(101) with 4.9 single silanols per nm², then modified (added HCl: 2 in the cell, or 1.2 per nm²)", "kick": "It's given to the Cl atom, along the outward normal.", "series": "Other records change the material, its ending, the modifier, its coverage, the kicked atoms or the angle.", "method": "Born–Oppenheimer molecular dynamics in plane-wave PAW DFT, with r²SCAN in VASP, a cutoff of 400 eV and no dipole correction. It has Γ alone, Gaussian smearing of 0.08 eV, whose free energy it follows, and the PAW files Cl, H, O and Si.", "search": "The kicked atoms are given one common velocity, and the rest start still, at 0 K. Velocity Verlet moves them on VASP's forces, with no thermostat and a time step that keeps each move under about 0.1 Å. As bonds stretch, the electrons are solved again from spin-polarised starts, and a lower state is taken. A trial near the threshold then goes back to about where that state became the lower. The energy that it still gains is added to the outward motion of the kicked atoms and their ligands. A trial ends once the leading atom has turned back, or has come clear, with whatever it carries, by 2.5 Å more than the covalent radii's sum and at least 4 Å, or by 0.8 Å less once it's over the whole slab and pulled by under 0.2 eV/Å. One that does neither in 1.6 ps or 700 steps, or that nears the slab's next image, counts as not leaving. One that is clear counts as leaving if it has energy to spare. That is its kinetic energy along the normal, less the binding that remains and the numerical drift of the total energy, of which a hot molecule, or one with atoms that weren't kicked, is charged only its rise's share. The binding comes from the slab and the fragment calculated apart, each neutral and as it stands. Kicks are tried until one that takes it off and one that doesn't lie within 6%. That assumes that a stronger kick never does less, which can fail where the atom runs into others or can take them with it. Where that seemed likely, a weaker kick was tried too.", "limits": "This is one site and one direction, and counts only the first flight. What leaves is taken to be neutral, and the electrons stay in their lowest state that was found. Their total spin is free to change, which a real flight may be too quick for, and would then cost more. There are no vibrations, which would spread the threshold, and no spin–orbit coupling, which would lower it for a heavy open-shell atom. It isn't the ion energy at which sputtering begins, since an ion passes on only part of its energy, and that has to be turned outwards.", "check_against_measurements": "Three thresholds in r²SCAN were checked against electron-beam damage. A threshold's largest part is the energy to free an atom, which was checked by 24 elements' cohesive energies, without zero-point or spin–orbit terms. In r²SCAN those are a mean of 0.36 eV (6%) off, and the differences between elements 0.51 eV (25%), of which 94% have the right sign. The three thresholds meet the marks that were set beforehand, and those differences miss theirs, of 20%. Neither check has a surface of this sort, so it's unchecked.", "slab": "Cl₂H₁₈O₆₄Si₃₂, over 163 Å². The slab was cut from the bulk crystal, with two sheets of tetrahedra. Its lowest layers are held at the bulk's places, and their cut bonds are capped with H. Its top was annealed with the learned potential PET-MAD-S 1.6, and r²SCAN+rVV10 then chose among several forms. The modified layer is the lowest, in r²SCAN+rVV10 in our DFT code, of those that learned potentials proposed after 3,948 trial structures. A plasma leaves a layer that is less ordered, and often thicker. Its lattice is r²SCAN+rVV10's, from our DFT code. Its free atoms were relaxed in r²SCAN in VASP, to a largest force of 0.04 eV/Å.", "threshold_in_r²SCAN": {"eV": 6.11, "between_eV": [5.84, 6.161], "found": "where the spare energy vanishes, by interpolation", "the_Cl_leaves_just_above_it_as": "Cl", "ratio_to_the_frozen_removal_energy": 1.08}, "the_kicked_atoms": {"about": "In r²SCAN, before the kick. Bonds are judged by distance, up to 1.25 times the covalent radii's sum, but none is counted between a compound's cations, and only one for an H on a non-metal. Bader's charges scatter by about 0.1 e between like atoms.", "kicked_mass_Da": 35.5, "depth_of_the_Cl_under_the_highest_atom_Å": 0.0, "bonds_to_the_rest_Å": "none", "nearest_contact": "Cl–H, at 1.74 Å. With no bond by that rule, it may still be held by its charge or by hydrogen bonds.", "Bader_charges_e": {"the_kicked_Cl": -0.71}, "the_slab's_gap_on_these_k_points_eV": 5.56}, "frozen_removal_energy": {"about": "The energy to take the kicked atoms far away with every atom frozen, theirs and the slab's, as single points on the r²SCAN structure. The slab and the free atoms are each neutral, and each the lowest that a few starting spins led to. The other methods start from r²SCAN's electronic states, and only rVV10 has long-range dispersion. Nothing relaxes, so it's more than a desorption energy.", "eV": {"r²SCAN": 5.64, "r²SCAN+rVV10": 5.7, "PBEsol": 5.84, "RPBE": 5.33, "HSE06": 5.66}, "the_methods": "agree that it costs energy", "spread_eV": 0.51, "spread_%_of_r²SCAN's": 9.0, "moments_in_r²SCAN_μB": {"free Cl": 1, "the slab that is left": 1.0}}, "trials_in_r²SCAN": [{"kick_eV": 2.92, "outcome": "the Cl turned back", "after_fs": 190, "steps_calculated": 127, "highest_rise_Å": 2.86, "drift_of_the_total_energy_%_of_the_kick": 1.2}, {"kick_eV": 5.84, "outcome": "Cl comes clear, but would fall back", "after_fs": 64, "steps_calculated": 43, "highest_rise_Å": 3.05, "kinetic_energy_along_the_normal_eV": 2.85, "binding_that_remains_eV": 3.05, "spare_eV": -0.26, "drift_of_the_total_energy_%_of_the_kick": 0.9}, {"kick_eV": 6.161, "outcome": "Cl leaves", "after_fs": 63, "steps_calculated": 42, "highest_rise_Å": 3.09, "kinetic_energy_along_the_normal_eV": 3.16, "binding_that_remains_eV": 3.04, "spare_eV": 0.05, "drift_of_the_total_energy_%_of_the_kick": 1.1}, {"kick_eV": 6.5, "outcome": "Cl leaves", "after_fs": 60, "steps_calculated": 40, "highest_rise_Å": 3.06, "kinetic_energy_along_the_normal_eV": 3.51, "binding_that_remains_eV": 3.06, "spare_eV": 0.39, "drift_of_the_total_energy_%_of_the_kick": 1.0}, {"kick_eV": 8.202, "outcome": "Cl leaves", "after_fs": 51, "steps_calculated": 35, "highest_rise_Å": 3.03, "kinetic_energy_along_the_normal_eV": 5.21, "binding_that_remains_eV": 3.04, "spare_eV": 2.11, "drift_of_the_total_energy_%_of_the_kick": 0.7}], "the_slowest_flight_that_left": {"about": "In r²SCAN, after the kick of 6.161 eV. The rise, the kinetic energy and the pull are along the normal, for the centre of mass of the kicked atoms with any ligands that hung on them, less any that have broken away. Their moment is that within the PAW spheres, which hold only part of it.", "columns": ["fs", "rise_Å", "kinetic_energy_eV", "the_cell's_potential_energy_eV", "pull_back_eV_per_Å", "moment_μB"], "rows": [[8.8, 0.5, 5.81, 0.32, 1.17, 0.0], [19.3, 1.08, 5.08, 1.01, 1.29, 0.0], [28.3, 1.54, 4.5, 1.58, 1.2, 0.0], [38.8, 2.04, 3.96, 2.12, 0.97, 0.0], [49.3, 2.51, 3.55, 2.53, 0.8, 0.0], [61.3, 3.03, 3.19, 2.9, 0.62, 0.0]], "hardest_pull_eV_per_Å": 1.32, "at_a_rise_of_Å": 1.0, "as_Cl_comes_clear": {"angle_from_the_normal_deg": 5, "kinetic_energy_of_its_sideways_motion_eV": 0.02, "kinetic_energy_of_the_slab_eV": 0.12, "largest_move_of_an_atom_of_the_slab_Å": 0.57}}, "least_energy_of_a_particle_that_could_give_the_kick": {"about": "By the kinematics of one elastic head-on collision, from the r²SCAN threshold. They hold only for one direct hit from behind the atom, as by an electron that has crossed a thin foil, and aren't thresholds for a plasma's ions.", "an_ion_eV": {"He": 16.7, "Ne": 6.6, "Ar": 6.13, "Kr": 7.31, "Xe": 9.12}, "an_electron_keV": 90.6}, "tests_of_the_method": {"The frozen removal energy in r²SCAN on a shifted 2×2 mesh": {"eV": 5.66, "difference_eV": 0.01, "difference_%": 0.2}}, "structure": {"about": "In Å, with atoms counted from 0.", "cell": [[12.857, 0.0, 0.0], [-2.052, 12.692, 0.0], [0.0, 0.0, 23.7]], "symbols": ["O", "O", "O", "O", "Si", "Si", "Si", "Si", "O", "O", "O", "O", "Si", "Si", "Si", "Si", "O", "O", "O", "O", "O", "O", "O", "O", "Si", "Si", "Si", "Si", "O", "O", "O", "O", "H", "H", "H", "H", "H", "H", "H", "H", "Si", "Si", "Si", "Si", "O", "O", "O", "O", "O", "O", "O", "O", "O", "O", "O", "O", "O", "O", "O", "O", "Si", "Si", "Si", "Si", "O", "O", "O", "O", "Si", "Si", "Si", "Si", "O", "O", "O", "O", "O", "O", "O", "O", "Si", "Si", "Si", "Si", "O", "O", "O", "O", "Si", "Si", "Si", "Si", "O", "O", "O", "O", "O", "O", "O", "O", "O", "O", "O", "O", "H", "Cl", "H", "H", "H", "H", "Cl", "H", "H", "H", "H", "H"], "positions": [[7.535, 10.621, 3.332], [5.86, 1.102, 3.332], [11.262, 7.448, 3.332], [2.133, 4.275, 3.332], [8.264, 12.061, 3.355], [6.589, 2.542, 3.355], [-0.866, 8.888, 3.355], [2.862, 5.715, 3.355], [9.266, 0.518, 3.774], [5.539, 3.691, 3.774], [10.942, 10.037, 3.774], [1.812, 6.864, 3.774], [3.929, 9.813, 3.843], [2.254, 0.294, 3.843], [7.656, 6.64, 3.843], [11.383, 3.467, 3.843], [5.402, 9.162, 3.898], [1.675, 12.335, 3.898], [9.129, 5.989, 3.898], [0.0, 2.816, 3.898], [4.058, 11.358, 4.29], [2.383, 1.84, 4.29], [7.785, 8.186, 4.29], [11.512, 5.013, 4.29], [6.907, 9.536, 4.345], [5.232, 0.017, 4.345], [10.634, 6.363, 4.345], [1.505, 3.19, 4.345], [9.48, 12.096, 4.414], [7.806, 2.577, 4.414], [0.351, 8.923, 4.414], [4.078, 5.75, 4.414], [8.755, 12.333, 2.0], [7.08, 2.814, 2.0], [-0.375, 9.16, 2.0], [3.353, 5.987, 2.0], [3.405, 9.703, 2.474], [1.73, 0.184, 2.474], [7.132, 6.53, 2.474], [10.859, 3.357, 2.474], [9.103, 1.717, 4.854], [5.375, 4.893, 4.847], [10.785, 11.24, 4.851], [1.648, 8.064, 4.845], [2.953, 9.016, 4.862], [-0.777, 12.201, 4.86], [6.683, 5.844, 4.865], [10.402, 2.68, 4.864], [6.921, 10.14, 5.842], [5.266, 0.681, 5.816], [10.619, 6.95, 5.851], [1.519, 3.83, 5.836], [8.934, 1.128, 6.349], [5.176, 4.313, 6.34], [10.66, 10.654, 6.353], [1.432, 7.462, 6.324], [5.745, 8.491, 7.52], [1.97, 11.648, 7.304], [9.388, 5.388, 7.6], [0.177, 2.179, 7.329], [6.41, 9.944, 7.362], [4.731, 0.401, 7.31], [10.146, 6.797, 7.379], [0.966, 3.582, 7.331], [5.37, 11.111, 7.739], [3.666, 1.548, 7.73], [9.146, 7.992, 7.783], [-0.027, 4.767, 7.8], [9.515, 1.278, 7.855], [5.784, 4.479, 7.829], [11.283, 10.87, 7.839], [2.136, 7.64, 7.773], [10.995, 0.652, 7.973], [7.256, 3.808, 7.89], [-0.115, 10.214, 7.999], [3.598, 6.968, 7.747], [2.285, 9.196, 8.148], [-1.465, 12.437, 8.197], [5.946, 6.013, 8.275], [9.645, 2.846, 8.25], [5.028, 7.348, 8.418], [1.426, 10.545, 8.362], [8.74, 4.162, 8.405], [12.509, 1.05, 8.365], [7.679, 10.087, 8.366], [5.944, 0.485, 8.365], [11.424, 6.902, 8.361], [2.188, 3.585, 8.398], [5.148, 12.279, 8.85], [3.502, 2.743, 8.797], [8.959, 9.228, 8.805], [-0.163, 6.016, 8.817], [8.52, 0.533, 8.88], [4.803, 3.687, 8.846], [10.283, 10.132, 8.872], [1.189, 6.882, 8.848], [4.767, 7.755, 9.938], [1.532, 11.088, 9.879], [8.694, 4.607, 9.993], [-0.288, 1.611, 9.886], [4.737, 11.698, 10.291], [-0.977, -6.011, 11.164], [8.699, 8.626, 10.316], [-0.565, 5.577, 10.342], [5.317, 11.063, 10.773], [3.207, 1.996, 10.667], [7.865, 8.986, 10.889], [2.41, 11.225, 10.265], [0.516, 1.453, 10.395], [-0.021, -6.141, 10.99], [6.447, 9.561, 11.715], [0.038, 5.036, 10.864], [5.33, 8.317, 10.518], [-1.428, -6.799, 10.756], [8.348, 3.957, 10.617], [-1.514, -4.984, 10.751]], "held_atoms": [0, 1, 2, 3, 4, 5, 6, 7, 8, 9, 10, 11, 12, 13, 14, 15, 16, 17, 18, 19, 20, 21, 22, 23, 24, 25, 26, 27, 28, 29, 30, 31, 32, 33, 34, 35, 36, 37, 38, 39], "kicked_atoms": [110], "direction_of_the_kick": [0, 0, 1], "moves_of_over_0.2_Å_by_the_end_of_the_trial_at_6.161_eV": {"H 104": [0.03, 0.45, 0.32], "H 106": [0.39, 0.2, 0.25], "Cl 110": [0.11, -0.06, 3.09], "H 111": [-0.04, 0.18, 0.1], "H 112": [0.09, -0.53, 0.2], "H 115": [0.2, -0.29, 0.14]}}, "notes_on_the_results": {"doubts": ["The Cl is an ion on the surface, by its Bader charge, and what leaves is taken to be neutral. Unless a proton moves, much of the threshold is the cost of moving an electron."]}, "run_times": ["r²SCAN relaxation in VASP (116 atoms): 390 s on 32 vCPUs (AMD EPYC).", "single point in VASP (r²SCAN), 8 runs (115 to 116 atoms): 77 to 390 s each on 32 vCPUs (AMD EPYC).", "single points of a free atom or molecule in VASP, in several spin states (r²SCAN) (1 atoms): 31 s on 16 vCPUs (AMD EPYC).", "a leg of a r²SCAN trajectory in VASP, 5 runs (116 atoms): 705 to 1,990 s each on 32 vCPUs (AMD EPYC).", "single points in VASP (r²SCAN, r²SCAN+rVV10, PBEsol, RPBE), 2 runs (115 to 116 atoms): 110 to 249 s each on 32 vCPUs (AMD EPYC, Intel Xeon).", "single points of a free atom or molecule in VASP, in several spin states (r²SCAN, r²SCAN+rVV10, PBEsol, RPBE) (1 atoms): 41 s on 16 vCPUs (AMD EPYC).", "r²SCAN single point in VASP, with Bader's charges by critic2 (116 atoms): 151 s on 32 vCPUs (Intel Xeon).", "single points in VASP (r²SCAN, HSE06), 2 runs (115 to 116 atoms): 402 to 723 s each on 32 vCPUs (AMD EPYC).", "single points of a free atom or molecule in VASP, in several spin states (r²SCAN, HSE06) (1 atoms): 42 s on 16 vCPUs (Intel Xeon)."]}